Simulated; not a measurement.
{"formula": "SrPd4As3", "space_group": "P4/mmm", "property": "optical response and colour of a metal", "method": {"name": "r²SCAN", "program": "dft", "known_error": "In our tests on 21 metals, its reflectance near 633 nm missed the measured one by 4 percentage points in the median, but by 19 to 28 in copper, TiN and AuAl₂, and in an earlier test by 38 in VN."}, "notes": ["The spectrum is that of independent particles, without local fields or spin–orbit coupling. The free electrons' damping isn't calculated, but taken as 0.1 eV. The transitions between bands are smeared by 0.1 eV, and their lifetimes, which would smooth peaks and dips, are left out.", "A reflectance is a flat surface's at normal incidence, and the colour is that of its mirror reflection in daylight. They and ε are means over polarisations. The film is free-standing and has that mean ε, and the sunlight is AM1.5G. The sphere is far smaller than the wavelength, and a value for a range is a mean over photon energy. The dip is the lowest clear local minimum from 390 to 750 nm, and its place is only rough.", "The lowest plasmon is taken as the first energy at which ε₁ rises through zero with an ε₂ under 2, or under 5 if that zero is sharp. The strongest peak of energy loss can lie far higher. Over 8 eV ε₁ often grazes zero, so the plasmon can be many eV wide, and another zero could have counted. Its energy hasn't been tested against measurement."], "values": {"unscreened_plasma_energy_of_free_electrons_eV": 4.7, "least_unscreened_plasma_energy_over_polarisations_eV": 4.36, "polarisation_of_plasmon_and_onset": "across c", "lowest_plasmon_eV": 14.12, "interband_onset_eV": null, "reflectance_percent": {"450 nm": 38, "550 nm": 52, "633 nm": 50, "650 nm": 49}, "permittivity_at_633_nm": {"ε1": -0.54, "ε2": 15}, "dip_in_reflectance": {"wavelength_nm": 690, "reflectance_percent": 47}, "interband_ε2": {"0.5 eV": 48, "0.75 eV": 26, "1 eV": 24, "1.25 eV": 16, "1.5 eV": 11, "2 eV": 15, "3 eV": 8.9, "5 eV": 6.1}, "plasmonic_quality_−ε1/ε2_at_633_nm": 0.04, "colour_CIELAB": {"L*": 76, "a*": -2, "b*": 13, "C*": 13}, "sunlight_absorbed_by_an_opaque_piece_percent": 44, "daylight_through_a_10_nm_film_percent": 36, "width_of_hyperbolic_range_eV": 0.0, "absorption_of_a_small_sphere_in_water_um2_per_um3": {"400 to 700 nm": 22, "700 to 1350 nm": 8.9}, "mean_interband_ε2_from_800_to_2500_nm": 23}, "structure": {"cell": {"a": 4.314, "c": 8.043}, "sites": [["Sr", "1a", 0, 0, 0], ["Pd", "4i", 0, 0.5, 0.3235], ["As", "1b", 0, 0, 0.5], ["As", "2h", 0.5, 0.5, 0.1584]], "relaxed_in": "r²SCAN", "starting_structure": "a calculated one from the Alexandria database"}, "ground_state": {"method": "r²SCAN", "program": "dft", "energy_above_hull_meV_per_atom": 43, "magnetic_order": "none"}, "notes_on_the_results": {"notes": ["The free electrons' plasma energy is 4.70 eV (4.9 across c and 4.4 along c). The plasmon is given for light polarised across c, where the crystal conducts best. That polarisation's ε₁ first rises through zero at 1.59 eV, but with an ε₂ of 12 that is too damped to count as a plasmon. The lowest zero that is sharp, or has little loss, is the plasmon at 14.12 eV.", "Up to 8 eV, the mean ε₂ of the transitions between bands has a local peak of 15 at 2.0 eV. For light polarised across c, the ε₂ of the transitions between bands is already over 1 at 0.3 eV, the lowest energy that is looked at, so no onset is given. A clear window, in which it stays under 1 just above the plasmon, is looked for only where the plasmon lies under 5 eV.", "At 633 nm, by axis, ε is −1.0 + 13i across c and 0.46 + 19i along c. Depending on the polarisation, it reflects 48% across c and 52% along c, a contrast of 4 points.", "Between 0.5 and 5 eV, a small sphere of it in water absorbs with its most prominent peak at 2.43 eV, where its cross-section for each volume is 29 μm² per μm³ and ε is −0.57 + 6.9i for the polarisation that absorbs most. By 5 eV that cross-section has risen further, to 55. The sphere's plasmon needs ε₁ near −3.5 and a small ε₂.", "From 2.48 eV to 4.17 eV, ε₁ is negative for one polarisation and positive for another, and that is the widest of several such stretches. But to count as hyperbolic it has to be larger in size than ε₂ in both, and no such range is 0.05 eV wide. Within that stretch it comes nearest at 2.80 eV, where ε is 3.0 + 7.5i across c and −3.8 + 9.9i along c."]}, "run_times": {"this_property": ["r²SCAN single point with independent-particle optics (8 atoms, 384 k-points, 192-point k-mesh for the optics, 135 bands, k·p interpolation between the k-points): 67 s on 4 vCPUs (AMD EPYC)."]}}